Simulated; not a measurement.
{"formula": "MgFeRh2", "space_group": "P4/mmm", "property": "magnetocrystalline anisotropy and orbital moments", "method": {"name": "r²SCAN with spin–orbit coupling, in the projected form, by second variation, summed by tetrahedra", "program": "dft", "known_error": "On 20 ferromagnetic metals in our tests, given their measured structures and orders, it had the measured easy direction for 16 and the anisotropy constant within a factor of two for 10, but another order can reverse its sign. r²SCAN has no unique form for spins that can tilt. On 60 random magnets with small cells, in the DFT code but with smearing, older PAW data and coarser k-meshes, the spin–orbit part in its multicollinear form, which we trust less, differed from the projected form's by a median of 21%, and had the other sign for 6. In the projected form, second variation came within 10% of self-consistent runs for 56 of the 58 of those that had both."}, "notes": ["The anisotropy is for 0 K, and includes the dipolar energy. We haven't tested the orbital moments against measurements.", "The remaining notes are on the crystal's structure and ground state.", "r²SCAN can give a metal moments that are too large, or that the real one lacks, and can choose the wrong order."], "caution": "Some of these results are doubtful; see the notes after them.", "structure": {"cell": {"a": 3.023, "c": 6.15}, "sites": [["Mg", "1a", 0, 0, 0], ["Fe", "1b", 0, 0, 0.5], ["Rh", "2h", 0.5, 0.5, 0.2662]], "relaxed_in": "r²SCAN", "starting_structure": "a calculated one from the Open Quantum Materials Database"}, "values": {"anisotropy_constant_MJ_per_m3": -0.43, "anisotropy_energy_meV_per_magnetic_atom": -0.15, "easy_plane_at_right_angles_to": "c", "direction_is_clear_of_the_k_point_error": true, "field_that_turns_it_out_of_the_plane_T": 1.2, "spin_magnetisation_T": 0.94, "orbital_moments_μB": {"spins along c": {"Fe": 0.061, "Rh": 0.045}, "spins along a": {"Fe": 0.052, "Rh": 0.043}}}, "ground_state": {"method": "r²SCAN", "program": "dft", "energy_above_hull_meV_per_atom": 0, "magnetic_order": "ferromagnetic"}, "notes_on_the_results": {"notes": ["Spin–orbit coupling is added to the collinear state by second variation. In r²SCAN the spin moments within atomic spheres are Mg −0.05, Fe 3.43, Rh 0.68 μB. The magnetic atoms are taken to be those of Fe.", "The spins lie in the plane at right angles to c. Along c they cost 0.151 meV per magnetic atom more, so K = −0.43 MJ/m³, to within about 0.03 from the k-points and how they are summed.", "In meV per magnetic atom, the energy along a less that along c is made of −0.055 from spin–orbit coupling in second variation with smearing, −0.009 from removing the smearing and −0.087 from the dipolar fields between the atoms (without a sample's shape). Half the change in each element's spin–orbit energy is Mg +0.003, Fe +0.185, Rh −0.222. That splits what two elements cause together equally between them, and would add up to the first part if second order were exact.", "Orbital moments are means over a site's atoms, projected on orthogonalised (Löwdin) atomic orbitals, in second variation, and positive where parallel to the atom's spin.", "As a magnet it has no easy axis, and so no magnetic hardness.", "The elements' parts nearly cancel, so second variation may be far off a self-consistent result.", "The dipolar part is summed over the spin density of the run without spin–orbit coupling. It leaves out each atom's field on itself, taking an atom to be all the points that lie nearest to it. With touching spheres as the atoms, it would be −0.086 meV per magnetic atom, in place of −0.087.", "In its projected form, r²SCAN sees the spin density only along the direction that is being tested, so a tilt of the spins away from that direction has no exchange field.", "The finest k-mesh has 23,328 points. The directions' energies are summed on it by tetrahedra, which have no smearing but converge more slowly with the k-mesh. The density, the spin and orbital moments and the elements' shares have a Gaussian smearing of 0.1 eV. The PAW data and the cutoff, of 561 eV, are the defaults of the DFT code."]}, "run_times": {"this_property": ["r²SCAN single point (4 atoms, 864 k-points, spin-polarised): 12 s on 4 vCPUs (Intel Xeon).", "NumPy and SciPy, dipolar sum over the spin density: 1 s on 4 vCPUs (Intel Xeon).", "r²SCAN single point with force-theorem magnetic anisotropy, continued from the converged state, 2 runs (4 atoms, 864 k-points, spin-polarised): 66 s (6,912-point k-mesh for the non-self-consistent bands) and 2.4 min (23,328-point k-mesh for the non-self-consistent bands) on 4 vCPUs (Intel Xeon).", "Together these used 15 vCPU-minutes."]}}